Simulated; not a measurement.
{"formula": "BaCrF4", "space_group": "C2/m", "property": "Bader charges", "method": {"name": "r²SCAN+U (U = 1 eV on Cr), with Bader's analysis of the density", "program": "our DFT code", "known_error": "In our tests on over 100 crystals, our DFT code's and VASP's mean charges of an element differed by 0.01 e in the median, and by about 0.3 e at most, in perchlorates, where our DFT code's match a calculation with all the electrons."}, "notes": ["A Bader charge is not an oxidation state: in a salt it's usually smaller, and in an alloy it also counts how the atoms share the space.", "Our own script averages the atoms' charges, and gives any maximum of the density on a bond between two like atoms of a non-metal or metalloid to those atoms.", "The remaining notes are on the crystal's structure and ground state.", "In our tests on five chlorides and bromides, the gap in r²SCAN with a U was up to 1.5 eV too narrow. We have tested no fluoride, whose gap may be several eV too narrow.", "r²SCAN+U can choose the wrong magnetic order, or give one to a crystal that really has none."], "caution": "The crystal's structure or ground state is in some doubt; see the notes after the results.", "structure": {"cell": {"a": 6.344, "b": 6.127, "c": 5.572, "beta": 103.03}, "sites": [["Ba", "2a", 0, 0, 0], ["Cr", "2d", 0, 0.5, 0.5], ["F", "8j", 0.158, 0.2813, 0.7278]], "relaxed_in": "r²SCAN+U (U = 1 eV on Cr)", "starting_structure": "a calculated one from the Alexandria database"}, "values": {"mean_charges_e": {"Ba": 1.74, "Cr": 1.54, "F": -0.82}, "mean_basin_volumes_Å3": {"Ba": 24.4, "Cr": 14.4, "F": 16.3}}, "ground_state": {"method": "r²SCAN+U", "program": "our DFT code", "energy_above_hull_meV_per_atom": 75, "magnetic_order": "ferromagnetic", "kind_of_order_is_decided_in_this_method": false}, "notes_on_the_results": {"notes": ["The remaining notes are on the crystal's structure and ground state.", "Another structure of this formula, one built by analogy with a form of SrCrF₄, in space group I4/mcm, lies 25 meV per atom below the crystal.", "The lowest calculated mixture of competing phases rests on the fitted energy of Cr, with which that metal's compounds are usually off by 0.1 eV for each of its atoms, and seldom by over 0.3. Alloys and other metal-rich compounds of Cr are left out in r²SCAN+U, and one of them might lower the mixture.", "The magnetic order is undecided, since the lowest states are too close to rank with confidence.", "The gap depends on the order: in r²SCAN+U and on the same k-points, another state, with opposed spins and no net moment, has a gap that is 0.21 eV wider."]}, "run_times": {"this_property": ["Our DFT code, r²SCAN+U single point with Bader charges (6 atoms, 384 k-points, spin-polarised): 51 s on 4 vCPUs (AMD EPYC)."]}}